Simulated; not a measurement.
{"material": "amorphous Y₀.₈Al₀.₂O₁.₅ on GaN", "family": "amorphous insulators on GaN and silicon carbide", "design": {"channel": "GaN", "host": "Y", "guest": "Al", "share": 0.2, "nitrogen": 0}, "what": "one cell of amorphous Y₀.₈Al₀.₂O₁.₅", "formula": "Al8Y32O60", "method": "Quenched from the melt with the learned potential PET-MAD, which also gave the vibrations, and relaxed with its cell in r²SCAN (our DFT code). The gap with vibrations is from one snapshot, so its difference from the gap at rest is noisy. A gap is at Γ. It passes over one filled level for every 20 anions, and up to as many empty ones that are spread over fewer than ten atoms. The optical permittivity is from r²SCAN in VASP.", "check_against_measurements": {"summary": "Barriers for holes were compared with 18 photoemission values from three groups, mostly of simple oxides on GaN. A change of insulator within one group's values was 0.63 eV off, against 1.03 eV for predicting no change, but among the metal oxides alone it was hardly better than predicting no change. Barriers for electrons failed the same check (1.6 eV off, no better than no change), and oxynitrides, the interface's own dipole and the other properties are unchecked.", "properties": {"barrier for holes": {"bar": "missed, with an error in a change of 0.63 eV, where 0.5 was allowed and predicting no change gives 1.03", "least_change_taken_as_resolved": "0.65 eV"}}, "failed": {"barrier for electrons": "an error in a change of 1.63 eV, against a bar of 0.50 and 1.60 for predicting no change"}}, "known_limit": "Against 12 measured cases on GaN and SiC, ten of this method's conduction edges were within about 0.8 eV, as often high as low. MgO's was about 3 eV too low, and that of an oxide of Al and Ti 1.5 eV too high. So a change in the barrier for electrons between insulators was no better than predicting none.", "caveats": ["By our own rule, a cell is partly crystallised if its cations' strongest Bragg peak is over half a perfect crystal's. Glassy ones have 0.15 to 0.4 of it, and some lie between.", "The hybrid's gaps of these glasses can miss those of real films by about 2 eV either way. Silica's is 9.9 eV against a measured 8.9 (Afanas'ev and Stesmans, 2000), and MgO's barriers on GaN are 2.3 eV for holes and 0.1 for electrons, against a measured 1.2 and 2.8 (Supardan and colleagues, 2019)."], "quench_ps": 13.8, "partly_crystallised": false, "density_g_cm3": 4.663, "optical_permittivity_zz": 3.584, "gap_ev": {"r2scan": 4.363, "hse06": 5.327, "dielectric_dependent_pbe0": 6.32, "dielectric_dependent_pbe0_with_vibrations": 6.011}, "cations": {"Al": {"anions_around": 4.125, "median_bond_angstrom": 1.774}, "Y": {"anions_around": 6.219, "median_bond_angstrom": 2.29}}, "largest_force_left_ev_angstrom": 0.021, "structure_from_learned_potential": {"lattice_angstrom": [[11.322, 0.0, 0.0], [0.0, 11.322, 0.0], [0.0, 0.0, 11.322]], "sites_fractional": [["O", 0.1488, 0.1874, 0.1765], ["Y", 0.4072, 0.2115, 0.86], ["Y", 0.996, 0.5893, 0.4234], ["O", 0.9021, 0.4962, 0.5954], ["Al", 0.2985, 0.7162, 0.7818], ["O", 0.9275, 0.6863, 0.799], ["Y", 0.5332, 0.8161, 0.6736], ["Al", 0.694, 0.8961, 0.1555], ["O", 0.0485, 0.5209, 0.9877], ["Y", 0.7259, 0.5833, 0.5177], ["Y", 0.1696, 0.1091, 0.3628], ["O", 0.1199, 0.7593, 0.4053], ["O", 0.1627, 0.705, 0.0935], ["O", 0.8009, 0.8867, 0.2737], ["O", 0.6083, 0.6276, 0.363], ["Y", 0.4544, 0.5171, 0.2971], ["O", 0.579, 0.603, 0.9085], ["O", 0.0893, 0.3007, 0.3816], ["Y", 0.1724, 0.961, 0.703], ["O", 0.0848, 0.0187, 0.5201], ["O", 0.7566, 0.9932, 0.0585], ["Y", 0.5308, 0.7951, 0.3261], ["O", 0.4265, 0.548, 0.1083], ["O", 0.4483, 0.3854, 0.9235], ["O", 0.8401, 0.9679, 0.5403], ["O", 0.4191, 0.319, 0.6922], ["O", 0.2077, 0.2917, 0.9221], ["O", 0.3377, 0.8964, 0.6015], ["O", 0.9612, 0.3564, 0.184], ["Y", 0.873, 0.3163, 0.3543], ["Y", 0.5151, 0.2968, 0.5275], ["Y", 0.0273, 0.7851, 0.9511], ["O", 0.4074, 0.6586, 0.6663], ["O", 0.8246, 0.5023, 0.3634], ["O", 0.3624, 0.8906, 0.076], ["O", 0.328, 0.6019, 0.8818], ["Y", 0.2681, 0.6914, 0.5166], ["O", 0.4393, 0.1406, 0.096], ["Y", 0.7697, 0.6283, 0.8993], ["Y", 0.7962, 0.6476, 0.2044], ["O", 0.4286, 0.8215, 0.847], ["O", 0.6349, 0.4301, 0.6076], ["O", 0.5717, 0.1107, 0.5966], ["Y", 0.6005, 0.1962, 0.1984], ["Al", 0.0838, 0.5748, 0.1299], ["O", 0.879, 0.724, 0.5026], ["Y", 0.1299, 0.1228, 0.9901], ["Y", 0.5999, 0.4352, 0.0362], ["Al", 0.6469, 0.076, 0.724], ["O", 0.5667, 0.9712, 0.22], ["Y", 0.0478, 0.5497, 0.7127], ["Y", 0.7549, 0.1341, 0.9375], ["O", 0.5737, 0.1217, 0.8519], ["Y", 0.2041, 0.8226, 0.2375], ["O", 0.307, 0.1815, 0.4849], ["O", 0.3927, 0.4349, 0.4566], ["Y", 0.8999, 0.3792, 0.9994], ["Y", 0.9663, 0.8819, 0.4198], ["O", 0.1063, 0.1534, 0.7434], ["O", 0.9858, 0.6281, 0.2351], ["O", 0.8541, 0.7458, 0.0357], ["O", 0.173, 0.7039, 0.6854], ["Y", 0.8035, 0.3559, 0.6917], ["Y", 0.7079, 0.055, 0.4336], ["O", 0.6815, 0.6886, 0.6797], ["O", 0.5498, 0.1624, 0.3823], ["Al", 0.1156, 0.2995, 0.7938], ["O", 0.8356, 0.2266, 0.5227], ["Y", 0.2788, 0.4625, 0.9985], ["Al", 0.1064, 0.3298, 0.2241], ["Y", 0.2335, 0.3609, 0.5314], ["Al", 0.326, 0.9118, 0.9243], ["Y", 0.4899, 0.4984, 0.7579], ["Y", 0.9425, 0.1009, 0.6377], ["O", 0.2864, 0.05, 0.8743], ["O", 0.7065, 0.2731, 0.05], ["O", 0.3311, 0.984, 0.2995], ["O", 0.0631, 0.9659, 0.2778], ["Y", 0.4646, 0.7059, 0.0129], ["O", 0.3593, 0.7125, 0.3309], ["O", 0.6807, 0.9262, 0.7395], ["Y", 0.9212, 0.0347, 0.1576], ["O", 0.5709, 0.8928, 0.4821], ["O", 0.7475, 0.4327, 0.8583], ["O", 0.6186, 0.7592, 0.1408], ["O", 0.7824, 0.1574, 0.7454], ["Al", 0.4193, 0.0079, 0.1676], ["O", 0.1846, 0.459, 0.1824], ["O", 0.7717, 0.5215, 0.0715], ["O", 0.9724, 0.3591, 0.8051], ["O", 0.5654, 0.381, 0.226], ["Y", 0.4219, 0.0288, 0.4831], ["O", 0.9399, 0.1733, 0.0017], ["O", 0.9852, 0.9323, 0.7461], ["Y", 0.8377, 0.8205, 0.6779], ["O", 0.7925, 0.1504, 0.2804], ["O", 0.0575, 0.9527, 0.0387], ["O", 0.209, 0.8297, 0.8627], ["O", 0.181, 0.4067, 0.7082], ["O", 0.1528, 0.5363, 0.5127]]}, "structure_after_r2scan": {"lattice_angstrom": [[10.881, -0.068, -0.225], [-0.068, 11.437, -0.038], [-0.225, -0.038, 11.511]], "sites_fractional": [["O", 0.1633, 0.2061, 0.2052], ["Y", 0.3952, 0.2135, 0.8261], ["Y", 0.0069, 0.5876, 0.4122], ["O", 0.9014, 0.4779, 0.5916], ["Al", 0.3067, 0.7203, 0.7757], ["O", 0.9401, 0.6933, 0.8031], ["Y", 0.5376, 0.8147, 0.6685], ["Al", 0.6919, 0.8957, 0.1571], ["O", 0.0722, 0.4885, 0.0194], ["Y", 0.7274, 0.5785, 0.5155], ["Y", 0.1652, 0.1156, 0.3804], ["O", 0.1224, 0.7587, 0.403], ["O", 0.1726, 0.7034, 0.0887], ["O", 0.8034, 0.8852, 0.2756], ["O", 0.5871, 0.6148, 0.375], ["Y", 0.4206, 0.5074, 0.2854], ["O", 0.5776, 0.6111, 0.9175], ["O", 0.0841, 0.3021, 0.4056], ["Y", 0.179, 0.9369, 0.694], ["O", 0.0892, 0.0077, 0.5289], ["O", 0.7555, 0.9893, 0.0586], ["Y", 0.5365, 0.7834, 0.325], ["O", 0.4136, 0.5364, 0.093], ["O", 0.4444, 0.3794, 0.904], ["O", 0.8396, 0.9623, 0.5409], ["O", 0.4042, 0.3303, 0.6746], ["O", 0.2004, 0.2724, 0.9151], ["O", 0.3497, 0.8884, 0.5917], ["O", 0.9659, 0.3627, 0.2092], ["Y", 0.8673, 0.3219, 0.3674], ["Y", 0.5004, 0.2937, 0.5082], ["Y", 0.0372, 0.7958, 0.9598], ["O", 0.4117, 0.6555, 0.6657], ["O", 0.8246, 0.5129, 0.3567], ["O", 0.3678, 0.8907, 0.0664], ["O", 0.3228, 0.6113, 0.8769], ["Y", 0.281, 0.693, 0.509], ["O", 0.4043, 0.1335, 0.1006], ["Y", 0.772, 0.62, 0.8884], ["Y", 0.8014, 0.6429, 0.1849], ["O", 0.434, 0.8252, 0.838], ["O", 0.6309, 0.4256, 0.589], ["O", 0.5702, 0.1108, 0.59], ["Y", 0.5913, 0.1981, 0.1912], ["Al", 0.1057, 0.5745, 0.1434], ["O", 0.9001, 0.7132, 0.5211], ["Y", 0.1744, 0.1251, 0.0321], ["Y", 0.5904, 0.4342, 0.0292], ["Al", 0.6455, 0.0759, 0.7191], ["O", 0.5669, 0.9717, 0.2192], ["Y", 0.0478, 0.5775, 0.6925], ["Y", 0.761, 0.1281, 0.9348], ["O", 0.5686, 0.1237, 0.8414], ["Y", 0.191, 0.8296, 0.2346], ["O", 0.3144, 0.1764, 0.4966], ["O", 0.3691, 0.4196, 0.4416], ["Y", 0.9105, 0.3636, 0.0258], ["Y", 0.9629, 0.8758, 0.4235], ["O", 0.1084, 0.2206, 0.6788], ["O", 0.9962, 0.6399, 0.2297], ["O", 0.8583, 0.7383, 0.0286], ["O", 0.178, 0.734, 0.6699], ["Y", 0.7949, 0.3487, 0.6907], ["Y", 0.7109, 0.0608, 0.4296], ["O", 0.6893, 0.6841, 0.6825], ["O", 0.5458, 0.1604, 0.3718], ["Al", 0.0959, 0.3126, 0.7993], ["O", 0.8228, 0.2152, 0.5189], ["Y", 0.2671, 0.4602, 0.9614], ["Al", 0.1176, 0.3427, 0.2574], ["Y", 0.2242, 0.3563, 0.5663], ["Al", 0.3336, 0.9157, 0.9165], ["Y", 0.5129, 0.4953, 0.7512], ["Y", 0.9479, 0.103, 0.6357], ["O", 0.2827, 0.0471, 0.8589], ["O", 0.7051, 0.2684, 0.0418], ["O", 0.3246, 0.9794, 0.2963], ["O", 0.0568, 0.9745, 0.2933], ["Y", 0.4488, 0.7018, 0.0141], ["O", 0.3532, 0.7119, 0.3194], ["O", 0.684, 0.9292, 0.7402], ["Y", 0.9232, 0.0421, 0.1653], ["O", 0.5765, 0.8877, 0.4781], ["O", 0.699, 0.4406, 0.8253], ["O", 0.62, 0.7549, 0.1463], ["O", 0.7867, 0.1544, 0.7456], ["Al", 0.4137, 0.0003, 0.1698], ["O", 0.1966, 0.4768, 0.2351], ["O", 0.7795, 0.5106, 0.055], ["O", 0.9455, 0.3462, 0.8319], ["O", 0.5539, 0.3782, 0.2158], ["Y", 0.4249, 0.0201, 0.4754], ["O", 0.9548, 0.165, 0.0206], ["O", 0.9901, 0.9483, 0.7541], ["Y", 0.8439, 0.8255, 0.6822], ["O", 0.7933, 0.1563, 0.2782], ["O", 0.0863, 0.9514, 0.0675], ["O", 0.2108, 0.8257, 0.8635], ["O", 0.17, 0.4419, 0.7564], ["O", 0.1571, 0.5398, 0.5297]]}, "run_times": ["r²SCAN and HSE06 on the channel's crystal in our DFT code (4 atoms): 11 s on 16 vCPUs (Intel Xeon).", "melt, quench and vibrations of the glass with PET-MAD, 6 runs (100 atoms): 1,628 to 1,835 s each on 4 vCPUs (AMD EPYC, Intel Xeon).", "r²SCAN relaxation of the glass in our DFT code, 6 runs (100 atoms): 88 to 340 s each on 16 vCPUs (AMD EPYC, Intel Xeon).", "levels of the glass in our DFT code, once with HSE06 and twice with dielectric-dependent PBE0, 6 runs (100 atoms): 212 to 380 s each on 16 vCPUs (AMD EPYC, Intel Xeon).", "melt and quench of the insulator on the channel with PET-MAD, 10 runs (287 atoms): 1,288 to 1,955 s each on 16 vCPUs (AMD EPYC).", "r²SCAN relaxation of the stack in our DFT code, 10 runs (377 atoms): 424 to 1,446 s each on 16 vCPUs (AMD EPYC, Intel Xeon)."]}